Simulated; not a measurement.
{"material": "amorphous Ti₃₉Si₃₇Hf₂₄ oxide", "nominal_atomic_percent": {"Hf": 8.0, "O": 66.67, "Si": 12.33, "Ti": 13.0}, "how_its_cells_were_made": "The learned potential PET-MAD-S 1.6 cooled 6 melts of about 100 atoms (starting temperature 3900 to 4400 K) at 85 to 96 K/ps, with its pressure corrected to DFT's, to 45% of their starting temperature, and then to 300 K in a few ps. VASP, in r²SCAN+rVV10 without spin, then relaxed each glass's atoms and volume at 0 K. Springs kept the hot anions from pairing. So fast a quench leaves more disorder than a real glass has, and the composition may really crystallise or unmix.", "cell": "Number 3 of 6. One cell's values scatter about the glass's.", "atoms_in_the_cell": {"Hf": 8, "O": 68, "Si": 13, "Ti": 13}, "structure": {"method": "A learned potential's quench, last relaxed in r²SCAN+rVV10 by our DFT code.", "cubic_cell_side_angstrom": 10.855, "positions_angstrom": {"Hf": [[1.1, 2.22, 8.45], [1.28, 10.69, 0.59], [5.69, 2.79, 0.2], [9.62, 5.45, 3.53], [10.85, 10.44, 6.45], [8.83, 8.07, 5.48], [2.85, 1.98, 5.51], [4.86, 5.25, 4.84]], "O": [[2.92, 0.43, 1.67], [8.48, 4.88, 2.01], [5.39, 3.23, 8.81], [3.84, 7.22, 4.97], [10.39, 3.16, 7.72], [2.25, 3.37, 7.05], [5.9, 10.06, 1.2], [3.94, 5.26, 6.99], [0.85, 1.7, 1.49], [8.4, 6.55, 7.3], [4.23, 1.93, 3.74], [6.16, 5.49, 6.52], [10.4, 8.37, 6.67], [4.7, 2.25, 6.44], [9.53, 5.06, 10.38], [5.74, 0.98, 10.03], [6.85, 1.19, 4.3], [4.59, 9.05, 6.85], [6.92, 8.47, 8.21], [6.15, 2.3, 2.03], [6.32, 7.37, 1.26], [3.51, 10.75, 5.54], [3.72, 5.33, 9.37], [9.44, 1.67, 5.83], [0.68, 9.42, 2.38], [5.08, 5.96, 3.02], [1.91, 3.74, 9.52], [3.68, 0.43, 8.14], [9.8, 10.53, 8.24], [9.39, 2.71, 0.7], [10.1, 4.19, 5.08], [9.65, 7.55, 3.71], [0.91, 10.54, 4.67], [8.15, 6.01, 4.91], [5.71, 8.82, 3.45], [2.61, 4.09, 2.03], [6.35, 0.09, 7.36], [1.5, 6.2, 6.58], [5.04, 9.25, 9.79], [5.02, 4.78, 0.68], [1.12, 0.78, 9.76], [1.35, 8.0, 4.6], [10.13, 9.92, 0.45], [3.62, 2.7, 0.36], [3.8, 6.93, 0.77], [7.3, 3.8, 10.63], [10.17, 7.16, 1.16], [9.18, 10.05, 5.06], [7.66, 10.06, 10.1], [6.51, 6.05, 9.12], [2.38, 9.16, 10.85], [8.15, 3.86, 6.69], [9.51, 1.56, 3.05], [0.78, 5.97, 8.81], [1.25, 5.5, 0.58], [1.34, 1.12, 6.76], [2.81, 7.63, 8.64], [0.18, 8.28, 9.41], [8.78, 7.56, 9.7], [3.09, 9.35, 3.4], [3.0, 4.71, 4.65], [10.81, 3.9, 2.44], [6.04, 3.72, 4.34], [8.07, 9.12, 2.28], [0.9, 5.89, 3.32], [1.83, 9.46, 7.18], [6.94, 8.77, 5.75], [1.78, 2.17, 3.89]], "Si": [[7.74, 5.36, 6.35], [6.09, 10.3, 10.46], [5.83, 2.3, 3.61], [8.63, 4.16, 0.54], [3.31, 10.14, 7.05], [6.5, 8.81, 2.03], [10.34, 2.39, 1.94], [7.62, 7.11, 8.68], [1.23, 4.9, 2.09], [5.12, 6.23, 1.45], [9.62, 3.24, 6.32], [6.22, 9.36, 7.07], [1.5, 9.37, 3.78]], "Ti": [[3.61, 8.15, 10.21], [9.83, 8.64, 2.0], [10.61, 6.47, 10.28], [2.78, 2.03, 2.37], [2.09, 6.36, 4.88], [2.34, 4.99, 7.95], [3.02, 4.39, 0.06], [5.22, 1.48, 7.93], [1.1, 7.72, 7.94], [8.61, 0.83, 4.43], [5.22, 4.98, 8.3], [4.34, 8.97, 4.58], [9.35, 9.53, 9.65]]}}, "density": {"method": "The volume that VASP's r²SCAN+rVV10 gave after the learned potential's quench.", "known_error": "It was 4% from the measured density (root mean square) in 45 oxide glasses and dense films.", "g_per_cm3": 4.55}, "thermal_conductivity": {"method": "Calculated by the harmonic theory of Allen and Feldman, in r²SCAN+rVV10 without spin, by our plane-wave PAW DFT code. That relaxed the cell's atoms again at its volume, to 0.003 eV/Å, and found its force constants by perturbation theory, at 500 eV and Γ. They were interpolated to 4×4×4 wavevectors, with the long-ranged forces of the Born charges. A mode's diffusivity sums its couplings to the others by the heat flux, and we gave that sum's delta function a Gaussian's standard deviation of 1.3 meV, which is four spacings of the lower half of the modes. The modes have Bose–Einstein statistics, and the structure is frozen at every temperature. Anharmonicity, the long free paths of sound waves, any electrons' heat and a film's interfaces are left out.", "known_error": "It usually reads low, and it failed its check on films. For about 55 bulk oxide glasses at room temperature, it gave a median 0.8 of the measured value, and 0.65 to 1.1 for eight in ten. About a quarter of those were measured as diffusivities, which we multiplied by our own heat capacities. For 19 oxide and nitride films the median was 0.8 too, but that range was 0.5 to 1.6, and it predicted the changes between one laboratory's films no better than assuming none. In–Zn and In–Ga–Zn oxides read 0.45 to 0.75, and no oxide of Hf or Zr could be checked. Other temperatures are nearly unchecked, and the cold values can be much lower still, as Si₃N₄'s was at 100 K.", "at_300_k_w_per_m_k": 0.795, "along_x_y_and_z_at_300_k_w_per_m_k": [0.814, 0.741, 0.83], "by_temperature_w_per_m_k": {"100 K": 0.386, "150 K": 0.539, "200 K": 0.65, "250 K": 0.732, "300 K": 0.795, "400 K": 0.88, "500 K": 0.931, "600 K": 0.964}}, "dielectric_response": {"method": "Perturbation theory in r²SCAN+rVV10 by our DFT code, on a shifted 2×2×2 mesh, with the ions' part from the harmonic modes at Γ. One soft mode can dominate that part in a cell.", "known_error": "These weren't themselves checked against measurements. In 356 oxide cells both constants were a median 2% above those of a method in VASP, whose static constant erred by about 25% against measured oxides. That one was 1.6 to 1.8 times too high for five of nine films with much La or Zr, and only 0.4 to 0.6 of the four highest measured constants, those of Nb₂O₅, SrTa₂O₆, LaLuO₃ and a bismuth borate.", "electronic_dielectric_constant": 3.73, "static_dielectric_constant": 12.7, "mean_born_charges_e": {"Hf": 4.95, "O": -2.15, "Si": 3.75, "Ti": 4.46}}, "run_times": ["r²SCAN+rVV10 relaxation, perturbation theory with a field and Allen–Feldman sums in our DFT code (102 atoms): 567 s on 16 vCPUs (AMD EPYC)."]}